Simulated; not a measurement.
{"film": "amorphous In–Ga–Zn oxide (In:Ga:Zn = 10:1:1)", "defect": "one F in place of an O", "series": "F atoms in place of O in amorphous In–Ga–Zn oxide (In:Ga:Zn = 10:1:1), from site to site", "method": "Plane-wave PAW DFT in our DFT code, at the one k-point (¼, ¼, ¼) and at the film's own fixed lattice. r²SCAN found the structures, with the middle of a smooth cutoff at 330 eV in the searches and then at 540 eV. HSE06, DD-PBE0 and HISS are single points at those structures, at 510 eV. DD-PBE0 has 1/ε∞ = 0.25 of exact exchange, by the film's calculated ε∞, and HISS is a double range-separated hybrid. An even number of electrons was relaxed without spin, and then tested for a lower magnetic state in r²SCAN, but not in the hybrids. \"HSE06, relaxed\" is no single point, but has each structure converged again in HSE06. At each charge DFT relaxed starting structures about the site. Where a first round of those gave a form of the wanted sort, with an even number of electrons, a learned potential proposed more. The lowest form of that sort was taken, which needn't be the lowest in the cell. Where hops were searched, it then settled, step by step, into any lower minimum that it reaches with its charge kept, either over less than 0.2 eV or, if that minimum is no hop away, by a way no higher than its lowest hop. The film wasn't annealed about it. At +1 it's the ion F⁻ at the chosen O's site, or within 2.5 Å of it. At −1, r²SCAN searched for a form that traps two further electrons on metals, of which one lies within 4.2 Å of that site or of the ion. Where there is none, or the level (+1/−1) lies over the conduction edge, it's a shallow donor as far as this search shows, and any such trap is at most metastable. Its starts had the ion at or beside its site, so that form and level are for an ion that has had no time to diffuse away. Parting into a neutral vacancy and a distant ion is often lower, and is estimated apart, where both were calculated. That adds the vacancy's formation energy to that of the added ion that is its cell's lowest in r²SCAN, with no interaction or barrier. Charge 0 wasn't searched, since all three traps of one electron that we tested gave it to the band in a larger cell. A formation energy has the Fermi level at the same method's conduction edge, counts F from ½F₂ and O from ½O₂ at rest, and has Kumagai and Oba's correction for a charge's images. A level (q/q′) is the Fermi level at which those charges' lowest forms tie. Unless they say otherwise, levels are counted from the same method's conduction edge in the perfect cell, with its atoms at rest, so a positive one is in the band. The valence edge is that cell's highest filled level, and a level under it means that the holes would rather be in the band. Two charges' forms may lie at different places, and what is calculated from both then includes the energy of that move. The edges are from a 2×2×2 mesh through Γ. Electrons that spread over more than a quarter of the atoms are the band's, and give no value. Atoms' charges and spins, lengths and harmonic wavenumbers are r²SCAN's, the last with all but the defect's own atoms held. A free energy adds the ideal gases, those atoms' modes and an O₂'s spin states, less the chosen O's three modes for each O of the film that those atoms include or replace, and no other change in the film's vibrations or edges. To see whether the glass itself had relaxed, each of r²SCAN's forms was undone and relaxed, which can miss a gain. A form one hop away wasn't, and may include one. It's the end of a hop that was recorded, and others may end lower. In, Ga and Zn count as bonded to O, F or N within 2.65, 2.35 and 2.5 Å, and to Cl within 0.35 more. Two anions are bonded within 2.1 Å, or 2.3 with Cl. A metal's count of O leaves out an added O₂. Its bond to O is broken or made if it passes that length by 0.15 Å on both sides. Coordinates are in Å from the middle of the defect's anions, or from the O that has most of a lone hole, as are a form's distances to the chosen site and to other forms. The film's change leaves out any atom that is added or taken out, with its bonds.", "film's_making": "The film is modelled by 7 cubic, periodic and stoichiometric cells of 177 atoms, with no surface and no hydrogen of their own. A learned potential cooled each from a melt, at 30 K/ps from 1,900 to 700 K, at no pressure. Most compositions were cooled more slowly, but those like this one then tend to crystallise. 1 more of this film's cells was dropped for beginning to crystallise. r²SCAN relaxed the cells to zero pressure, though a cube keeps a shear stress of about 1 GPa, and aged them: it put a vacancy (neutral, and +2) or a proton at each O, or a hydride beside each metal atom, relaxed, undid that and relaxed again, and kept any form that was over 0.04 eV lower with no O–O or metal–metal bond. A wider search can still find lower ones. A sputtered or ALD film isn't made so, and its structure may differ.", "known_errors": "At 30 sites of ten such defects in three compositions, r²SCAN's search was repeated with up to twice the starts and other random shakes. Of their 55 forms, 51 kept their energy within 0.05 eV. The other four differed by 0.3 to 0.5 eV (20 to 35% of r²SCAN's mean gap), two each way, so a search can miss a lower form. The two that fell were among the five traps beside F or Cl, so the level (+1/−1) may well be too high, there by 0.15 eV. In cells four times as large, relaxed again in r²SCAN at the lower cutoff and with no new search, 55 formation energies moved by 0.13 eV, and 39 levels by 0.12 (root mean squares; both about 9% of that gap). Those of charged added O, of two holes and of two trapped electrons moved by up to 0.5. At the same structures, 16 r²SCAN levels differed in VASP by 0.04 eV, and 47 formation energies by 0.08 (root mean squares; 3 and 6% of that gap). From each method's conduction edge, 27 two-electron levels of added O, and of N, F or Cl in an O's place, lay on average 0.60 eV higher in r²SCAN than in the RPA with G₀W₀'s edge, and 0.42 higher in HSE06 (20 and 14% of G₀W₀'s gap). DD-PBE0's and HISS's differed from the RPA's by 2 and 4% of it (root mean squares).", "lab_check": "No energy or level of this defect in an amorphous film was compared with a measurement, so those and their trends with composition are unchecked. In crystals, the enthalpies of making ZnF₂ and GaF₃ from their metals' oxides and F₂, with O₂ given off, were compared with measured ones, at 298 K and with r²SCAN's harmonic modes. HSE06's were 2.5% off (0.05 eV for each F; a root mean square), within our bar of 0.2 eV, r²SCAN's and DD-PBE0's 3%, and HISS's 6%. In crystalline In₂O₃ and ZnO, r²SCAN's search found no form that traps further electrons. That agrees with measured films of In₂O₃ and (Mg,Zn)O, in which F is a shallow donor, though most of their F gives no carrier. HSE06's gap of amorphous InGaZnO₄ is 21% under measured ones, and DD-PBE0's and HISS's are 8 to 9% over.", "cell": {"atoms": "In60 Ga6 Zn6 O105", "side_Å": 13.31, "film's_density_g/cm³": 6.57}, "site": "cell 2, site 77 (In2GaZn), an O that was chosen at random, apart from its cell's others", "that_O_in_the_perfect_film": {"its_metals_(and_how_many_O_each_has)": "Zn at 1.97 Å (4 O), In at 2.13 Å (6 O), Ga at 2.15 Å (5 O), In at 2.21 Å (5 O)", "Bader_charge_e": -1.29, "electron's_potential_energy_over_the_mean_at_O_eV": 0.16, "atoms_within_3.5_Å_of_it_xyz": "O 0.00 0.00 0.00; Zn -0.39 -1.20 1.52; In 0.86 0.22 -1.93; Ga 1.82 0.56 0.99; In -0.91 2.01 0.13; O 0.65 1.97 1.54; O 2.21 -1.33 0.98; O 2.46 1.15 -0.69; O 0.21 2.33 -1.77; O -2.31 -0.90 1.98; O -2.41 -1.78 -1.11; O -2.80 1.47 0.72; O -0.63 -3.10 0.92; O 1.99 -1.57 -2.18; O -0.90 0.34 -3.21; O 0.67 -0.93 3.27"}, "cell's_gap_eV": {"r²SCAN": 1.1, "HSE06": 2.11, "DD-PBE0": 2.8, "HISS": 3.0, "HSE06, relaxed": 2.17}, "calculated_static_permittivity_in_the_correction": 14.6, "charges": [{"charge": "+1", "starting_structures": "24", "it_is": "a fluoride ion", "its_anions": [{"atom": "F", "its_metals_(and_how_many_O_each_has)": "Zn at 2.18 Å (4 O), In at 2.20 Å (5 O), In at 2.33 Å (4 O)", "Bader_charge_e": -0.8}], "from_the_chosen_site_Å": 0.38, "film's_change": {"furthest_move": "Ga by 0.22 Å"}, "atoms_within_3.5_Å_xyz": "F 0.00 0.00 0.00; Zn -0.02 -1.14 1.85; In 1.19 0.37 -1.81; In -0.65 2.21 0.34; O 0.96 1.91 1.65; Ga 2.33 0.69 1.24; O 2.28 -1.19 1.19; O -2.17 -1.70 -0.91; O 0.47 2.43 -1.53; O 2.70 1.21 -0.50; O -1.94 -0.77 2.19; O -2.48 1.57 0.94; O -0.61 0.46 -3.01; O -0.33 -2.97 1.12; O 2.24 -1.44 -1.96; In -3.30 -0.38 0.37; Ga -1.25 -3.17 -0.47", "its_own_atoms'_wavenumbers_cm⁻¹": [323, 262, 210], "formation_energy_eV": {"r²SCAN": -1.82, "HSE06": -1.66, "DD-PBE0": -1.36, "HISS": -1.36, "HSE06, relaxed": -1.62}, "of_which_the_images'_correction_in_r²SCAN_eV": 0.11, "to_add_for_a_free_energy_eV": {"against": "1 bar of F₂ and 0.2 bar of O₂", "100 °C": -0.07, "250 °C": -0.1, "400 °C": -0.12}}, {"charge": "−1", "starting_structures": "31, of which 31 shared their charge with a band, or had no bond to hold it", "no_form": "r²SCAN found none here, and the hybrids weren't tried."}], "levels_from_the_conduction_edge_eV": "None was found: in r²SCAN no form kept further electrons at the defect, so there it's probably a shallow donor.", "formation_energy_of_this_site's_bare_vacancy,_before_any_settling_elsewhere,_by_charge_eV": {"+2": {"r²SCAN": 2.27, "HSE06": 2.36, "DD-PBE0": 2.98, "HISS": 3.37, "HSE06, relaxed": 2.4}}, "energy_of_filling_it_from_½F₂,_with_electrons_at_the_conduction_edge_eV": {"from charge +2 to +1": {"r²SCAN": -4.09, "HSE06": -4.02, "DD-PBE0": -4.34, "HISS": -4.74, "HSE06, relaxed": -4.02}}, "note_on_the_runs": "A run of rough relaxations has up to four, with the time of all and the steps of the longest.", "run_times": ["rough r²SCAN relaxations of a search, in our DFT code, 17 runs (177 atoms): 125 to 1,713 s each on 4 vCPUs (AMD EPYC, Intel Xeon).", "relaxations with a learned potential, and not DFT (177 atoms): 7 s on one shared H100.", "r²SCAN relaxation and single point, in our DFT code, 2 runs (177 atoms): 303 to 323 s each on 8 vCPUs (Intel Xeon).", "single points in HSE06, DD-PBE0, HISS, with the search for lower states, in our DFT code (177 atoms): 48 s on one H100.", "HSE06 relaxation and single point, in our DFT code (177 atoms): 30 s on one H100.", "r²SCAN force constants by finite differences, in our DFT code, 2 runs (177 atoms): 409 to 748 s each on 8 vCPUs (AMD EPYC, Intel Xeon).", "the molecule F₂ in each method, with its modes, in our DFT code (2 atoms): 194 s on 8 vCPUs (AMD EPYC 9755).", "the molecule O₂ in each method, in our DFT code (2 atoms): 82 s on one H200.", "rough r²SCAN relaxations of a search, in our DFT code (177 atoms): 32 s on 8 vCPUs (AMD EPYC).", "single points in HSE06, DD-PBE0, HISS, with the search for lower states, in our DFT code (177 atoms): 40 s on one H200.", "HSE06 relaxation and single point, in our DFT code (177 atoms): 27 s on one H200.", "single points in r²SCAN, HSE06, DD-PBE0, HISS, with the search for lower states, in our DFT code (177 atoms): 156 s on one H200.", "single points in HSE06, with the search for lower states, in our DFT code (177 atoms): 43 s on one H200."]}